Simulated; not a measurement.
{"formula": "Y6Cu5Ga", "space_group": "Cmmm", "property": "orbital make-up of the electronic states", "method": {"name": "r²SCAN, with Löwdin's projections of the states", "program": "our DFT code", "known_error": "In our tests on 61 crystals, our DFT code and VASP agreed within 0.05 eV on a centre and 1 point on a share nine times in ten, but another choice of orbitals often changes a share by 10 to 60% of itself, and typically moves a centre by 0.1 eV, or by 0.3 for an early metal's d and 0.7 for a metal's p."}, "notes": ["Our DFT code projects the states on free atoms' orbitals, made orthogonal by Löwdin's method, and our own script averages over energy, so counts and shares are approximate.", "A shell's centre is the mean energy of the middle 80% of its filled states, over all its element's atoms, and its marks are the means around their 10% and 90% points. Its count includes its share of the bonds, so a formally empty shell has one too.", "Energies are from the Fermi level, and states are counted down to −12 eV, or −17 for Y 4d, Ga 4s and Ga 4p. A shell may have gaps between its marks, so its centre is a mean and needn't be a level. Weight in a distant band can pull a mark far out, and the centre too.", "Densities of states are of both spins, and are converged to about 5%, except beside narrow peaks and in dips. Those at the Fermi level are averaged over about 0.1 eV, so beside a steep edge they take in its tail.", "The rest of the states lies in shells that aren't named, such as most elements' outer s, or in no orbital, as between the atoms. Most metals' empty p shells aren't projected on, so their neighbours' counts and shares take in part of that weight.", "The d shell of Y is wide enough to take in part of the neighbours' states, so its weight in the filled states and at the Fermi level can be too high."], "values": {"filled_shells": {"Y 4d": {"electrons_per_atom": 2.2, "centre_eV": -2.05, "lower_mark_eV": -4.2, "upper_mark_eV": -0.4}, "Cu 3d": {"electrons_per_atom": 9.7, "centre_eV": -3.17, "lower_mark_eV": -3.5, "upper_mark_eV": -2.7}, "Ga 4s": {"electrons_per_atom": 1.2, "centre_eV": -6.49, "lower_mark_eV": -7.3, "upper_mark_eV": -3.5}, "Ga 4p": {"electrons_per_atom": 2.6, "centre_eV": -1.95, "lower_mark_eV": -4.2, "upper_mark_eV": -0.5}}, "states_at_the_fermi_level_per_eV_per_atom": 0.52, "mean_states_per_eV_per_atom_in_ranges_from_the_fermi_level": {"−1.5 to 0 eV": 0.59, "−0.3 to 0 eV": 0.49, "0 to 0.3 eV": 0.67, "0 to 1.5 eV": 0.7}, "shares_at_the_fermi_level_percent": {"Y 4d": 63, "Ga 4p": 8, "Cu 3d": 6, "the rest": 23}, "states_at_the_fermi_level_per_eV_per_atom_of_its_element": {"Y 4d": 0.65, "Cu 3d": 0.08, "Ga 4s": 0.018, "Ga 4p": 0.51}}, "structure": {"cell": {"a": 4.909, "b": 14.771, "c": 7.001}, "sites": [["Y", "4k", 0, 0, 0.2442], ["Y", "8n", 0, 0.3313, 0.2479], ["Cu", "2b", 0.5, 0, 0], ["Cu", "4i", 0, 0.1668, 0], ["Cu", "4j", 0, 0.1628, 0.5], ["Ga", "2c", 0.5, 0, 0.5]], "relaxed_in": "r²SCAN", "starting_structure": "a calculated one from the Alexandria database"}, "ground_state": {"method": "r²SCAN", "program": "our DFT code", "energy_above_hull_meV_per_atom": 32, "magnetic_order": "none"}, "notes_on_the_results": {"notes": ["Within 1.5 eV of the Fermi level the density of states, per eV and atom and averaged over about 0.1 eV, is highest (1.39) at +0.60 eV. It stays above half of that from +0.18 to +0.78 eV. Within 1.5 eV of the Fermi level it is lowest (0.13) at +1.05 eV."]}, "run_times": {"this_property": ["Our DFT code, r²SCAN single point with density of states (12 atoms, 320 k-points, 1,960-point k-mesh for the density of states): 65 s on 16 vCPUs (AMD EPYC)."]}}